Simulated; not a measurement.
{"formula": "KNbB2O6", "space_group": "Pmn2_1", "property": "Bader charges", "method": {"name": "r²SCAN, with Bader's analysis of the density", "program": "our DFT code", "known_error": "In our tests on over 100 crystals, our DFT code's and VASP's mean charges of an element differed by 0.01 e in the median, and by about 0.3 e at most, in perchlorates, where our DFT code's match a calculation with all the electrons."}, "notes": ["Sites are numbered by element in the order of the structure's list, and are given only where an element's atoms differ by 0.05 e or more.", "A Bader charge is not an oxidation state: in a salt it's usually smaller, and in an alloy it also counts how the atoms share the space.", "Our own script averages the atoms' charges, and gives any maximum of the density on a bond between two like atoms of a non-metal or metalloid to those atoms.", "The remaining notes are on the crystal's structure and ground state.", "In a wide-gap oxide of Ti, V, Nb, Ta, Mo or W, the gap in r²SCAN is typically 0 to 15% below the measured edge of absorption, by our tests."], "caution": "The crystal's structure or ground state is in some doubt; see the notes after the results.", "structure": {"cell": {"a": 7.423, "b": 3.975, "c": 9.182}, "sites": [["K", "2a", 0, 0.0192, 0], ["Nb", "2a", 0, 0.2876, 0.3931], ["B", "4b", 0.1659, 0.5168, 0.6822], ["O", "2a", 0, 0.5461, 0.7538], ["O", "2a", 0, 0.8369, 0.3935], ["O", "4b", 0.1828, 0.3559, 0.5531], ["O", "4b", 0.1913, 0.3342, 0.2474]], "relaxed_in": "r²SCAN", "starting_structure": "a calculated one from the Materials Project"}, "values": {"mean_charges_e": {"K": 0.91, "Nb": 2.93, "B": 2.43, "O": -1.45}, "charges_of_unlike_sites_e": {"O1": -1.64, "O2": -1.13, "O3": -1.49, "O4": -1.47}, "mean_basin_volumes_Å3": {"K": 21.9, "Nb": 9.0, "B": 1.6, "O": 16.9}}, "ground_state": {"method": "r²SCAN", "program": "our DFT code", "energy_above_hull_meV_per_atom": 10, "magnetic_order": "none"}, "notes_on_the_results": {"notes": ["The remaining notes are on the crystal's structure and ground state.", "The crystal's relaxation moved far from the starting structure."]}, "run_times": {"this_property": ["Our DFT code, r²SCAN single point with Bader charges (20 atoms, 144 k-points): 52 s on 4 vCPUs (Intel Xeon)."]}}